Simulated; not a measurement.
{"formula": "YNbB4", "space_group": "Immm", "property": "relaxed structure and formation energy", "method": {"name": "r²SCAN", "program": "dft", "known_error": "On alloys and other crystals with few anions or none in our tests, it missed measured formation enthalpies by 0.05 eV per atom and volumes by 1.5% on average. Its competing phases and elements may have used any of our builds. Put on one zero, their energies agreed within 0.13 meV per atom in nine of ten, but about one magnetic run in fifty ended in another state."}, "notes": ["A learned potential took the relaxation's first steps, and DFT finished it. No distortion of lower symmetry was looked for, except any that an order of spins or orbitals brings, so the crystal may be unstable against one.", "The hull is built from a list of measured and predicted phases of these elements, in the same method. Most of those were relaxed by a learned potential and then loosely by DFT, which in a few left the potential's cell as it was.", "In our tests the cohesive energies of 22 transition metals missed by 0.4 eV per atom on average, and a compound carries its elements' errors in proportion.", "The states at the Fermi level are averaged over about 0.1 eV.", "The formation energy is relative to hcp Y (ferromagnetic in r²SCAN, unlike the real metal; the moments lower that metal by about 40 meV per Y atom), bcc Nb and α-rhombohedral B."], "caution": "Some of these results are doubtful; see the notes after them.", "values": {"formation_energy_eV_per_atom": -0.727, "energy_above_hull_meV_per_atom": 67, "cohesive_energy_eV_per_atom": 6.61, "band_gap_eV": 0.0, "states_at_fermi_level_per_eV_per_atom": 0.14, "unenhanced_sommerfeld_coefficient_mJ_per_K2_per_mol_of_atoms": 0.32, "density_g_per_cm3": 5.97, "volume_Å3_per_atom": 10.44, "magnetic_order": "none", "dimensions_of_bonding": 3, "is_polar": false, "nearest_neighbours_Å": {"B–B": 1.81, "Nb–B": 2.55, "Y–B": 2.56}, "neighbours": {"Y": "12 B (4 at 2.56 and 8 at 2.57 Å), 6 Nb (4 at 3.17 and 2 at 3.59 Å) and 2 Y at 3.17 Å", "Nb": "12 B (8 at 2.55 and 4 at 2.58 Å), 6 Y (4 at 3.17 and 2 at 3.59 Å) and 2 Nb at 3.17 Å", "B": "3 B (1 at 1.81 and 2 at 1.85 Å), 3 Nb (2 at 2.55 and 1 at 2.58 Å) and 3 Y (1 at 2.56 and 2 at 2.57 Å)"}, "lowest_mixture_of_other_formulas": [{"formula": "Y2NbB6", "space_group": "P6/mmm", "share_of_atoms": 0.6, "formation_energy_eV_per_atom": -0.72, "structure_is_by_analogy": true}, {"formula": "Nb3B4", "space_group": "Immm", "share_of_atoms": 0.233, "formation_energy_eV_per_atom": -0.837, "structure_is_from": "the Materials Project"}, {"formula": "YB4", "space_group": "P4/mbm", "share_of_atoms": 0.167, "formation_energy_eV_per_atom": -0.66, "structure_is_from": "the Materials Project"}], "energy_above_that_mixture_meV_per_atom": 10}, "structure": {"cell": {"a": 3.174, "b": 5.494, "c": 7.183}, "sites": [["Y", "2a", 0, 0, 0], ["Nb", "2c", 0.5, 0.5, 0], ["B", "8l", 0, 0.3357, 0.2481]], "relaxed_in": "r²SCAN", "before_relaxation": {"source": "a calculated one from the Alexandria database", "space_group": "Immm", "cell": {"a": 3.184, "b": 5.516, "c": 7.173}, "sites": [["Y", "2a", 0, 0, 0], ["Nb", "2c", 0.5, 0.5, 0], ["B", "8l", 0, 0.336, 0.2477]]}}, "notes_on_the_results": {"notes": ["The crystal lies 67 meV per atom above another structure of this formula, one from OQMD in space group P6/mmm. That structure has a formation energy of −0.794 eV per atom and 10.4 Å³ per atom, and is listed with 6 atoms in its primitive cell. On its own mesh of k-points, that structure's gap is zero in r²SCAN.", "No lower state came from starting with parallel spins.", "Its electrons could fill whole bands, but these overlap the next by at least 0.95 eV."]}, "run_times": {"relaxation_and_ground_state": ["The learned potential PET-MAD, first guess at the structure, which DFT may not use (6 atoms): 20 s on 4 vCPUs (AMD EPYC).", "r²SCAN single point, 5 runs (6 atoms): from 6 s (192 k-points, spin-polarised) to 14 s (1,536 k-points) on 4 vCPUs (Intel Xeon), summing to 53 s.", "r²SCAN relaxation (6 atoms, 576 k-points, 7 steps): 11 s on 4 vCPUs (Intel Xeon).", "r²SCAN single point with band energies (6 atoms, 720 k-points, bands at 555 k-points): 6 s on 16 vCPUs (Intel Xeon).", "Together these used 7.2 vCPU-minutes."]}}